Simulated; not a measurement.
{"formula": "Ti2Ge3Si", "space_group": "Pmma", "property": "relaxed structure and formation energy", "method": {"name": "r²SCAN", "program": "dft", "known_error": "On alloys and other crystals with few anions or none in our tests, it missed measured formation enthalpies by 0.05 eV per atom and volumes by 1.5% on average. Its competing phases and elements may have used one too. Put on one zero, their energies agreed within 0.13 meV per atom in nine of ten, but about one magnetic run in fifty ended in another state."}, "notes": ["A learned potential took the relaxation's first steps, and DFT finished it. No distortion of lower symmetry was looked for, except any that an order of spins or orbitals brings, so the crystal may be unstable against one.", "The hull is built from a list of measured and predicted phases of these elements, in the same method. Most of those were relaxed by a learned potential and then loosely by DFT, which in a few left the potential's cell as it was.", "In our tests the cohesive energies of 22 transition metals missed by 0.4 eV per atom on average, and a compound carries its elements' errors in proportion.", "The states at the Fermi level are averaged over about 0.1 eV.", "A label such as Ti1 counts that element's sites, in the structure's order.", "The formation energy is relative to ω-Ti (lower in r²SCAN than its usual form), diamond Ge and diamond Si.", "Our list of phases has no other structure of this formula, so none was compared."], "values": {"formation_energy_eV_per_atom": -0.433, "energy_above_hull_meV_per_atom": 54, "cohesive_energy_eV_per_atom": 4.71, "band_gap_eV": 0.0, "states_at_fermi_level_per_eV_per_atom": 0.24, "unenhanced_sommerfeld_coefficient_mJ_per_K2_per_mol_of_atoms": 0.58, "density_g_per_cm3": 6.06, "volume_Å3_per_atom": 15.6, "magnetic_order": "none", "dimensions_of_bonding": 3, "is_polar": false, "nearest_neighbours_Å": {"Ge–Ge": 2.54, "Ge–Si": 2.56, "Ti–Ge": 2.64}, "neighbours": {"Ti1": "8 Ge (4 at 2.64, 2 at 2.73 and 2 at 3.02 Å) and 2 Si at 2.71 Å", "Ti2": "8 Ge (4 at 2.64, 2 at 2.71 and 2 at 3.02 Å) and 2 Si at 2.73 Å", "Ge1": "2 Ge at 2.54 Å and 6 Ti (4 at 2.64 and 2 at 3.02 Å)", "Ge2": "4 Si at 2.56 Å and 4 Ti (2 at 2.71 and 2 at 2.73 Å)", "Ge3": "2 Ge at 2.54 Å and 6 Ti (4 at 2.64 and 2 at 3.02 Å)", "Si": "4 Ge at 2.56 Å and 4 Ti (2 at 2.71 and 2 at 2.73 Å)"}, "shortest_distances_of_other_pairs_Å": {"Ti–Ti": 3.57, "Si–Si": 3.61}, "lowest_mixture_of_other_formulas": [{"formula": "Ge", "share_of_atoms": 0.367}, {"formula": "TiSi", "space_group": "Pnma", "share_of_atoms": 0.333, "formation_energy_eV_per_atom": -0.796, "structure_is_from": "the Materials Project"}, {"formula": "Ti5Ge4", "space_group": "Pnma", "share_of_atoms": 0.3, "formation_energy_eV_per_atom": -0.737, "structure_is_from": "the Materials Project"}], "energy_above_that_mixture_meV_per_atom": 54}, "structure": {"cell": {"a": 3.639, "b": 3.61, "c": 14.252}, "sites": [["Ti", "2e", 0.25, 0, 0.1079], ["Ti", "2f", 0.25, 0.5, 0.6076], ["Ge", "2e", 0.25, 0, 0.4379], ["Ge", "2e", 0.25, 0, 0.7497], ["Ge", "2f", 0.25, 0.5, 0.9379], ["Si", "2f", 0.25, 0.5, 0.2499]], "relaxed_in": "r²SCAN", "before_relaxation": {"source": "an ordered model of a disordered alloy, made by putting other elements into a structure from the Materials Project or the Crystallography Open Database and relaxing it with the learned potential PET-OMat", "space_group": "Pmma", "cell": {"a": 3.685, "b": 3.652, "c": 14.17}, "sites": [["Ti", "2e", 0.25, 0, 0.1073], ["Ti", "2f", 0.25, 0.5, 0.6068], ["Ge", "2e", 0.25, 0, 0.4365], ["Ge", "2e", 0.25, 0, 0.7503], ["Ge", "2f", 0.25, 0.5, 0.9364], ["Si", "2f", 0.25, 0.5, 0.2508]]}}, "notes_on_the_results": {"notes": ["No lower state came from starting with parallel spins.", "Its electrons could fill whole bands, but these overlap the next by at least 1.09 eV."]}, "run_times": {"relaxation_and_ground_state": ["The learned potential PET-MAD, first guess at the structure, which DFT may not use (12 atoms): 11 s on 4 vCPUs (Intel Xeon).", "r²SCAN single point, 4 runs (12 atoms): from 8 s (196 k-points, light settings) to 18 s (196 k-points, spin-polarised, light settings) on 4 vCPUs (AMD EPYC), summing to 55 s.", "r²SCAN single point (12 atoms, 504 k-points): 9 s on 16 vCPUs (AMD EPYC).", "r²SCAN relaxation (12 atoms, 200 k-points, 5 steps): 10 s on 16 vCPUs (AMD EPYC).", "r²SCAN single point with band energies (12 atoms, 224 k-points, bands at 240 k-points): 10 s on 16 vCPUs (AMD EPYC).", "Together these used 12 vCPU-minutes."]}}